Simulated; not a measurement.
{"material": "Rh(001) on CaF₂(111) (fluorite structure)", "family": "metal films on oxides and halides", "design": {"metal": "Rh(001)", "substrate": "CaF2(111)"}, "interface": "Rh(001) on CaF₂(111) (fluorite structure)", "metal_structure": "fcc", "model": "A clean film on a clean face, at 0 K. It is strained to a common cell with at least six of its atoms to a layer, and never to a smaller one or a multiple of that, even where the two lattices match, so it usually meets the face at many different sites. The work of adhesion is the work to part them, or twice the metal's surface energy if that is less. The contact angle follows from it by the Young–Dupré equation.", "method": "r²SCAN+rVV10 with PAW at 450 eV, in the DFT code. The learned potential PET-MAD searched for the face's reconstruction and the film's placing, and DFT relaxed the lowest that it found, with the ceramic's lower half held and the film's outer layers rigid. There is no dipole correction. Each material's crystal and surface energy, and an insulator's band edges, were calculated once beforehand, and aren't among this design's timed runs.", "check_against_measurements": {"summary": "The work of adhesion was compared with published wetting, mostly read at second hand (Harding 1970, Ogino 1973, Li 1992, Gladkikh 2015, and others). Nearly all is of liquid drops, whose works were divided by 0.78, the median ratio of the liquids' measured tensions to the calculated surface energies. On 46 pairs, changes were 0.73 J/m² off, against 0.84 for predicting none, but changes of substrate alone were no better than predicting none, and Fe, Co and Ni on silica came out about 1 J/m² too low. So the least change is supported only for a change of metal. A single contact angle, fitted to all pairs, does better, at 0.60. Pairs that reacted in the laboratory were left out, though some are allowed here, such as Ti on MgO. The angle was not scored, and the height and the barrier are unchecked. Three pairs that were found later, on Y₂O₃ and BaTiO₃, were missed by 0.4 to 0.6 J/m², and leave those figures nearly as they are. Only 16 of the listed crystals were compared, so the rest are unchecked, as are films of Sb, Bi and compounds.", "properties": {"work of adhesion": {"bar": "missed, with an error in a change of 0.73 J/m² where at most 0.45 was allowed, and 73% of signs right where 80% were needed", "least_change_taken_as_resolved": "0.8 J/m²"}}, "failed": {"a work of adhesion's change between two substrates": "an error in a change of 0.68 J/m², against a bar of 0.45 and 0.60 for predicting no change"}}, "known_limit": "The work to part is the strained film's, while the metal's surface energy is the unstrained one. The contact angle, the cap on the work of adhesion and any interface energy therefore mix the two, and may be biased where the strain changes the film's area by over 5%, as it does in this cell. The size of that bias wasn't calculated.", "work_of_adhesion_J_per_m2": 0.57, "work_to_part_J_per_m2": 0.57, "work_to_part_before_sides_relax_J_per_m2": 0.62, "work_to_part_by_PET_MAD_J_per_m2": 0.31, "given_back_as_sides_relax_J_per_m2": {"film": 0.03, "ceramic": 0.02}, "contact_angle_degrees": 144, "metal_surface_energy_J_per_m2": 3.08, "ceramic_surface_energy_mean_of_both_faces_J_per_m2": 0.6, "first_layer_above_highest_ceramic_atom_angstrom": 2.39, "first_layer_to_nearest_ceramic_atom": {"Rh–F": {"least_angstrom": 2.31, "mean_angstrom": 2.84, "film_atoms": 15, "film_atoms_near_the_least": 5, "near_means_within_angstrom": 0.35}, "Rh–Ca": {"least_angstrom": 3.28, "mean_angstrom": 3.52, "film_atoms": 15, "film_atoms_near_the_least": 10, "near_means_within_angstrom": 0.35}}, "in_the_top_angstrom_of_a_cell_of_the_bare_face": "1 F and 1 Ca", "area_angstrom2": 101.6, "film_principal_strains": [-0.0094, -0.0468], "angle_as_laid_between_film_shortest_in_plane_bond_and_face_shortest_repeat_degrees": 0.0, "k_mesh": [3, 2, 1], "electron_barrier_with_HSE06_edges_eV": 4.35, "ceramic_HSE06_gap_on_its_mesh_eV": 9.53, "barrier_range_over_the_middle_atoms_eV": 0.12, "barrier_definition": "The bulk's HSE06 conduction edge, lined up on the electrostatic potential at the slab's middle atoms, less the slab's r²SCAN+rVV10 Fermi level. The range is the span of those atoms' line-ups. That span is between single sites of a thin, relaxed slab, and isn't the mean's error. In 173 test designs the innermost atoms alone moved the mean by at most about 0.25 eV.", "bulk_HSE06_and_r2SCAN_edges_seconds_on_16_CPUs": 4, "structure_relaxed_by_PET_MAD": {"cell_angstrom": [[7.66, 0.0, 0.0], [0.0, 13.267, 0.0], [0.0, 0.0, 27.082]], "elements": ["F", "F", "F", "F", "F", "F", "F", "F", "Ca", "Ca", "Ca", "Ca", "Ca", "Ca", "Ca", "Ca", "F", "F", "F", "F", "F", "F", "F", "F", "F", "F", "F", "F", "F", "F", "F", "F", "Ca", "Ca", "Ca", "Ca", "Ca", "Ca", "Ca", "Ca", "F", "F", "F", "F", "F", "F", "F", "F", "F", "F", "F", "F", "F", "F", "F", "F", "Ca", "Ca", "Ca", "Ca", "Ca", "Ca", "Ca", "Ca", "F", "F", "F", "F", "F", "F", "F", "F", "Rh", "Rh", "Rh", "Rh", "Rh", "Rh", "Rh", "Rh", "Rh", "Rh", "Rh", "Rh", "Rh", "Rh", "Rh", "Rh", "Rh", "Rh", "Rh", "Rh", "Rh", "Rh", "Rh", "Rh", "Rh", "Rh", "Rh", "Rh", "Rh", "Rh", "Rh", "Rh", "Rh", "Rh", "Rh", "Rh", "Rh", "Rh", "Rh", "Rh", "Rh", "Rh", "Rh", "Rh", "Rh", "Rh", "Rh", "Rh", "Rh", "Rh", "Rh", "Rh", "Rh", "Rh", "Rh", "Rh", "Rh", "Rh", "Rh", "Rh"], "positions_angstrom": [[3.834, 8.845, 5.5], [5.749, 12.162, 5.5], [3.834, 2.212, 5.5], [5.749, 5.528, 5.5], [0.004, 8.845, 5.5], [1.919, 12.162, 5.5], [0.004, 2.212, 5.5], [1.919, 5.528, 5.5], [1.916, 7.737, 6.313], [3.831, 11.054, 6.313], [1.916, 1.104, 6.313], [3.831, 4.42, 6.313], [5.746, 7.737, 6.313], [0.001, 11.054, 6.313], [5.746, 1.104, 6.313], [0.001, 4.42, 6.313], [0.002, 6.633, 7.116], [1.917, 9.95, 7.116], [0.002, 13.266, 7.116], [1.917, 3.316, 7.116], [3.832, 6.633, 7.116], [5.747, 9.95, 7.116], [3.832, 13.266, 7.116], [5.747, 3.316, 7.116], [1.916, 7.739, 8.659], [3.83, 11.056, 8.659], [1.916, 1.105, 8.659], [3.83, 4.422, 8.659], [5.745, 7.739, 8.659], [0.001, 11.056, 8.659], [5.745, 1.105, 8.659], [0.001, 4.422, 8.659], [0.0, 6.633, 9.454], [1.915, 9.95, 9.454], [0.0, 0.0, 9.454], [1.915, 3.317, 9.454], [3.83, 6.633, 9.454], [5.745, 9.95, 9.454], [3.83, 0.0, 9.454], [5.745, 3.317, 9.454], [3.829, 8.832, 10.295], [5.739, 12.164, 10.305], [3.826, 2.2, 10.3], [5.739, 5.538, 10.289], [7.663, 8.853, 10.294], [1.922, 12.155, 10.308], [7.66, 2.223, 10.285], [1.922, 5.53, 10.296], [7.667, 6.635, 11.838], [1.942, 9.925, 11.872], [7.673, 13.281, 11.85], [1.925, 3.335, 11.859], [3.822, 6.637, 11.885], [5.723, 9.924, 11.854], [3.819, 13.264, 11.902], [5.721, 3.335, 11.84], [3.837, 8.832, 12.629], [5.752, 12.157, 12.627], [3.83, 2.206, 12.624], [5.746, 5.535, 12.6], [7.662, 8.853, 12.612], [1.908, 12.149, 12.644], [7.652, 2.228, 12.596], [1.899, 5.524, 12.618], [1.874, 7.703, 13.488], [3.846, 11.015, 13.482], [1.876, 1.174, 13.483], [3.834, 4.432, 13.472], [5.805, 7.706, 13.469], [7.646, 11.039, 13.351], [5.784, 1.154, 13.433], [7.62, 4.439, 13.425], [9.102, 17.921, 15.862], [9.085, 15.275, 15.782], [9.081, 12.607, 15.894], [9.086, 9.978, 15.857], [9.075, 20.56, 15.754], [6.537, 17.92, 15.803], [6.52, 15.264, 15.808], [6.531, 12.613, 15.881], [6.53, 9.978, 15.845], [6.522, 20.576, 15.767], [11.647, 17.943, 15.75], [11.632, 15.28, 15.91], [11.634, 12.652, 15.85], [11.641, 9.959, 15.811], [11.625, 20.584, 15.869], [10.356, 19.251, 17.735], [10.356, 16.608, 17.747], [10.352, 13.95, 17.758], [10.361, 11.295, 17.756], [10.352, 8.647, 17.733], [7.802, 19.29, 17.694], [7.805, 16.571, 17.704], [7.801, 13.957, 17.757], [7.802, 11.29, 17.756], [7.8, 8.635, 17.735], [5.252, 19.235, 17.717], [5.256, 16.617, 17.738], [5.25, 13.946, 17.755], [5.246, 11.297, 17.757], [5.247, 8.652, 17.723], [9.078, 17.929, 19.688], [9.078, 15.276, 19.688], [9.078, 12.623, 19.688], [9.078, 9.969, 19.688], [9.078, 20.583, 19.688], [6.525, 17.929, 19.688], [6.525, 15.276, 19.688], [6.525, 12.623, 19.688], [6.525, 9.969, 19.688], [6.525, 20.583, 19.688], [11.631, 17.929, 19.688], [11.631, 15.276, 19.688], [11.631, 12.623, 19.688], [11.631, 9.969, 19.688], [11.631, 20.583, 19.688], [10.355, 19.256, 21.582], [10.355, 16.603, 21.582], [10.355, 13.949, 21.582], [10.355, 11.296, 21.582], [10.355, 8.643, 21.582], [7.802, 19.256, 21.582], [7.802, 16.603, 21.582], [7.802, 13.949, 21.582], [7.802, 11.296, 21.582], [7.802, 8.643, 21.582], [5.248, 19.256, 21.582], [5.248, 16.603, 21.582], [5.248, 13.949, 21.582], [5.248, 11.296, 21.582], [5.248, 8.643, 21.582]]}, "structure_relaxed_by_DFT": {"cell_angstrom": [[7.66, 0.0, 0.0], [0.0, 13.267, 0.0], [0.0, 0.0, 27.082]], "elements": ["F", "F", "F", "F", "F", "F", "F", "F", "Ca", "Ca", "Ca", "Ca", "Ca", "Ca", "Ca", "Ca", "F", "F", "F", "F", "F", "F", "F", "F", "F", "F", "F", "F", "F", "F", "F", "F", "Ca", "Ca", "Ca", "Ca", "Ca", "Ca", "Ca", "Ca", "F", "F", "F", "F", "F", "F", "F", "F", "F", "F", "F", "F", "F", "F", "F", "F", "Ca", "Ca", "Ca", "Ca", "Ca", "Ca", "Ca", "Ca", "F", "F", "F", "F", "F", "F", "F", "F", "Rh", "Rh", "Rh", "Rh", "Rh", "Rh", "Rh", "Rh", "Rh", "Rh", "Rh", "Rh", "Rh", "Rh", "Rh", "Rh", "Rh", "Rh", "Rh", "Rh", "Rh", "Rh", "Rh", "Rh", "Rh", "Rh", "Rh", "Rh", "Rh", "Rh", "Rh", "Rh", "Rh", "Rh", "Rh", "Rh", "Rh", "Rh", "Rh", "Rh", "Rh", "Rh", "Rh", "Rh", "Rh", "Rh", "Rh", "Rh", "Rh", "Rh", "Rh", "Rh", "Rh", "Rh", "Rh", "Rh", "Rh", "Rh", "Rh", "Rh"], "positions_angstrom": [[3.834, 8.845, 5.5], [5.749, 12.162, 5.5], [3.834, 2.212, 5.5], [5.749, 5.528, 5.5], [0.004, 8.845, 5.5], [1.919, 12.162, 5.5], [0.004, 2.212, 5.5], [1.919, 5.528, 5.5], [1.916, 7.737, 6.313], [3.831, 11.054, 6.313], [1.916, 1.104, 6.313], [3.831, 4.42, 6.313], [5.746, 7.737, 6.313], [0.001, 11.054, 6.313], [5.746, 1.104, 6.313], [0.001, 4.42, 6.313], [0.002, 6.633, 7.116], [1.917, 9.95, 7.116], [0.002, 13.266, 7.116], [1.917, 3.316, 7.116], [3.832, 6.633, 7.116], [5.747, 9.95, 7.116], [3.832, 13.266, 7.116], [5.747, 3.316, 7.116], [1.916, 7.739, 8.659], [3.83, 11.056, 8.659], [1.916, 1.105, 8.659], [3.83, 4.422, 8.659], [5.745, 7.739, 8.659], [0.001, 11.056, 8.659], [5.745, 1.105, 8.659], [0.001, 4.422, 8.659], [0.0, 6.633, 9.454], [1.915, 9.95, 9.454], [0.0, 0.0, 9.454], [1.915, 3.317, 9.454], [3.83, 6.633, 9.454], [5.745, 9.95, 9.454], [3.83, 0.0, 9.454], [5.745, 3.317, 9.454], [3.829, 8.83, 10.246], [5.741, 12.16, 10.253], [3.83, 2.202, 10.248], [5.742, 5.538, 10.244], [7.662, 8.853, 10.244], [1.917, 12.146, 10.25], [7.658, 2.228, 10.24], [1.919, 5.529, 10.246], [7.67, 6.642, 11.772], [1.948, 9.913, 11.806], [7.681, 13.283, 11.768], [1.941, 3.332, 11.79], [3.823, 6.636, 11.817], [5.718, 9.916, 11.788], [3.806, 13.262, 11.805], [5.714, 3.342, 11.781], [3.839, 8.83, 12.61], [5.749, 12.166, 12.59], [3.832, 2.198, 12.601], [5.756, 5.532, 12.576], [7.66, 8.855, 12.579], [1.908, 12.154, 12.607], [7.651, 2.227, 12.566], [1.899, 5.519, 12.586], [1.867, 7.694, 13.414], [3.848, 11.033, 13.383], [1.873, 1.162, 13.382], [3.842, 4.45, 13.409], [5.802, 7.698, 13.386], [7.648, 11.042, 13.234], [5.769, 1.124, 13.286], [7.647, 4.436, 13.312], [9.084, 17.932, 15.84], [9.088, 15.276, 15.76], [9.08, 12.61, 15.858], [9.079, 9.984, 15.839], [9.084, 20.584, 15.723], [6.508, 17.928, 15.814], [6.532, 15.275, 15.804], [6.526, 12.619, 15.848], [6.519, 9.981, 15.831], [6.534, 20.586, 15.749], [11.626, 17.91, 15.708], [11.637, 15.266, 15.876], [11.633, 12.638, 15.829], [11.628, 9.949, 15.786], [11.632, 20.576, 15.854], [10.355, 19.248, 17.701], [10.355, 16.606, 17.712], [10.356, 13.947, 17.726], [10.357, 11.293, 17.728], [10.356, 8.643, 17.706], [7.802, 19.285, 17.677], [7.806, 16.586, 17.695], [7.805, 13.961, 17.726], [7.801, 11.292, 17.722], [7.803, 8.632, 17.708], [5.248, 19.24, 17.7], [5.25, 16.615, 17.716], [5.252, 13.943, 17.725], [5.247, 11.293, 17.728], [5.249, 8.646, 17.7], [9.079, 17.928, 19.665], [9.079, 15.275, 19.665], [9.079, 12.622, 19.665], [9.079, 9.968, 19.665], [9.079, 20.582, 19.665], [6.526, 17.928, 19.665], [6.526, 15.275, 19.665], [6.526, 12.622, 19.665], [6.526, 9.968, 19.665], [6.526, 20.582, 19.665], [11.632, 17.928, 19.665], [11.632, 15.275, 19.665], [11.632, 12.622, 19.665], [11.632, 9.968, 19.665], [11.632, 20.582, 19.665], [10.356, 19.255, 21.559], [10.356, 16.602, 21.559], [10.356, 13.948, 21.559], [10.356, 11.295, 21.559], [10.356, 8.642, 21.559], [7.802, 19.255, 21.559], [7.802, 16.602, 21.559], [7.802, 13.948, 21.559], [7.802, 11.295, 21.559], [7.802, 8.642, 21.559], [5.249, 19.255, 21.559], [5.249, 16.602, 21.559], [5.249, 13.948, 21.559], [5.249, 11.295, 21.559], [5.249, 8.642, 21.559]]}, "run_times": ["search of a film's placings with PET-MAD (132 atoms): 38 s on 16 vCPUs (Intel Xeon).", "r²SCAN+rVV10 relaxation of a slab, 5 runs (60 to 132 atoms): 23 to 214 s each on 16 vCPUs (AMD EPYC).", "r²SCAN+rVV10 levels of a slab (132 atoms): 83 s on 16 vCPUs (Intel Xeon)."]}